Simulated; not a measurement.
{"formula": "TiSn2O4", "space_group": "P4_2/mbc", "property": "shifts of the vibrations at Γ with pressure", "method": {"name": "harmonic modes at Γ, from force constants by perturbation theory in r²SCAN, in cells with 2% less and more volume, with the shape and atoms relaxed", "program": "The DFT code, with our own scripts for the modes and their slopes", "known_error": "In our tests on 14 insulators without moments, half of 62 measured slopes, all under 10 cm⁻¹ per GPa, were met within 0.4, and nine in ten within 1.1."}, "notes": ["A Grüneisen parameter is −d ln ν/d ln V, and a slope is that times the frequency over the bulk modulus, both at zero pressure and 0 K.", "Under 50 cm⁻¹ neither a Grüneisen parameter nor a slope counts as a value, since a small error in the forces can change them much.", "In our tests, two codes' Grüneisen parameters differed by up to 0.15 for lines above 170 cm⁻¹, and mostly by up to 0.4 for those from 90 to 150, and none under 90 was compared. For a line near 90 cm⁻¹ that pressure softens fast, they were −5.9 and −4.4.", "Polar modes are taken at their transverse frequencies.", "The values leave out spin–orbit coupling.", "The remaining notes are on the crystal's structure and ground state.", "The gap in r²SCAN is typically 20 to 30% too narrow, by our tests."], "caution": "Some of these results are doubtful; see the notes after them.", "values": {"highest_mode_slope_cm-1_per_GPa": 5.1, "highest_mode_gruneisen_parameter": 0.58, "least_gruneisen_parameter_of_modes_from_50_cm-1": -0.7, "modes": [{"frequency_cm-1": 39, "symmetry": "B1u", "allowed_in": "neither Raman nor infrared", "gruneisen_parameter": null, "slope_cm-1_per_GPa": null, "kinetic_energy_and_motion": "Ti 86%; stretches Ti–O"}, {"frequency_cm-1": 46, "symmetry": "Eg", "allowed_in": "Raman", "gruneisen_parameter": null, "slope_cm-1_per_GPa": null, "kinetic_energy_and_motion": "Sn 84%"}, {"frequency_cm-1": 54, "symmetry": "A2u", "allowed_in": "infrared", "gruneisen_parameter": 35.0, "slope_cm-1_per_GPa": 25.6, "kinetic_energy_and_motion": "Ti 86%; stretches Ti–O"}, {"frequency_cm-1": 60, "symmetry": "B1u", "allowed_in": "neither Raman nor infrared", "gruneisen_parameter": -0.1, "slope_cm-1_per_GPa": -0.1, "kinetic_energy_and_motion": "Sn 78%"}, {"frequency_cm-1": 68, "symmetry": "A2g", "allowed_in": "neither Raman nor infrared", "gruneisen_parameter": 1.1, "slope_cm-1_per_GPa": 1.0, "kinetic_energy_and_motion": "Sn 88%"}, {"frequency_cm-1": 76, "symmetry": "B1g", "allowed_in": "Raman", "gruneisen_parameter": 2.4, "slope_cm-1_per_GPa": 2.5, "kinetic_energy_and_motion": "Sn 81%, O 19%"}, {"frequency_cm-1": 79, "symmetry": "Eu", "allowed_in": "infrared", "gruneisen_parameter": 0.7, "slope_cm-1_per_GPa": 0.7, "kinetic_energy_and_motion": "Sn 77%"}, {"frequency_cm-1": 95, "symmetry": "Eu", "allowed_in": "infrared", "gruneisen_parameter": 1.1, "slope_cm-1_per_GPa": 1.4, "kinetic_energy_and_motion": "Sn 92%"}, {"frequency_cm-1": 101, "symmetry": "Eg", "allowed_in": "Raman", "gruneisen_parameter": 5.4, "slope_cm-1_per_GPa": 7.5, "kinetic_energy_and_motion": "Ti 70%, Sn 29%"}, {"frequency_cm-1": 105, "symmetry": "B1g", "allowed_in": "Raman", "gruneisen_parameter": 1.2, "slope_cm-1_per_GPa": 1.8, "kinetic_energy_and_motion": "Sn 99%"}, {"frequency_cm-1": 115, "symmetry": "A1g", "allowed_in": "Raman", "gruneisen_parameter": 0.7, "slope_cm-1_per_GPa": 1.0, "kinetic_energy_and_motion": "Sn 99%"}, {"frequency_cm-1": 123, "symmetry": "Eg", "allowed_in": "Raman", "gruneisen_parameter": 3.3, "slope_cm-1_per_GPa": 5.6, "kinetic_energy_and_motion": "Sn 52%, Ti 42%"}, {"frequency_cm-1": 125, "symmetry": "A2g", "allowed_in": "neither Raman nor infrared", "gruneisen_parameter": 1.7, "slope_cm-1_per_GPa": 3.0, "kinetic_energy_and_motion": "Sn 87%"}, {"frequency_cm-1": 128, "symmetry": "B2g", "allowed_in": "Raman", "gruneisen_parameter": 1.3, "slope_cm-1_per_GPa": 2.2, "kinetic_energy_and_motion": "Sn 93%"}, {"frequency_cm-1": 130, "symmetry": "Eu", "allowed_in": "infrared", "gruneisen_parameter": 0.8, "slope_cm-1_per_GPa": 1.4, "kinetic_energy_and_motion": "Sn 89%"}, {"frequency_cm-1": 153, "symmetry": "A2u", "allowed_in": "infrared", "gruneisen_parameter": 1.1, "slope_cm-1_per_GPa": 2.2, "kinetic_energy_and_motion": "O 86%"}, {"frequency_cm-1": 160, "symmetry": "Eg", "allowed_in": "Raman", "gruneisen_parameter": -0.7, "slope_cm-1_per_GPa": -1.5, "kinetic_energy_and_motion": "O 88%"}, {"frequency_cm-1": 164, "symmetry": "A1u", "allowed_in": "neither Raman nor infrared", "gruneisen_parameter": 0.1, "slope_cm-1_per_GPa": 0.2, "kinetic_energy_and_motion": "Sn 99%"}, {"frequency_cm-1": 168, "symmetry": "B2u", "allowed_in": "neither Raman nor infrared", "gruneisen_parameter": 0.2, "slope_cm-1_per_GPa": 0.4, "kinetic_energy_and_motion": "Sn 99%"}, {"frequency_cm-1": 177, "symmetry": "B1u", "allowed_in": "neither Raman nor infrared", "gruneisen_parameter": 0.57, "slope_cm-1_per_GPa": 1.4, "kinetic_energy_and_motion": "O 98%"}, {"frequency_cm-1": 180, "symmetry": "A1g", "allowed_in": "Raman", "gruneisen_parameter": 1.17, "slope_cm-1_per_GPa": 2.9, "kinetic_energy_and_motion": "Sn 94%"}, {"frequency_cm-1": 186, "symmetry": "B2g", "allowed_in": "Raman", "gruneisen_parameter": 0.82, "slope_cm-1_per_GPa": 2.1, "kinetic_energy_and_motion": "Sn 97%"}, {"frequency_cm-1": 187, "symmetry": "Eu", "allowed_in": "infrared", "gruneisen_parameter": 0.72, "slope_cm-1_per_GPa": 1.8, "kinetic_energy_and_motion": "O 59%, Ti 27%"}, {"frequency_cm-1": 210, "symmetry": "B1u", "allowed_in": "neither Raman nor infrared", "gruneisen_parameter": 1.22, "slope_cm-1_per_GPa": 3.5, "kinetic_energy_and_motion": "O 93%"}, {"frequency_cm-1": 231, "symmetry": "Eu", "allowed_in": "infrared", "gruneisen_parameter": 0.79, "slope_cm-1_per_GPa": 2.5, "kinetic_energy_and_motion": "O 50%, Sn 36%"}, {"frequency_cm-1": 236, "symmetry": "A2g", "allowed_in": "neither Raman nor infrared", "gruneisen_parameter": 0.21, "slope_cm-1_per_GPa": 0.7, "kinetic_energy_and_motion": "O 84%"}, {"frequency_cm-1": 245, "symmetry": "B1g", "allowed_in": "Raman", "gruneisen_parameter": 0.13, "slope_cm-1_per_GPa": 0.5, "kinetic_energy_and_motion": "O 83%"}, {"frequency_cm-1": 246, "symmetry": "A2u", "allowed_in": "infrared", "gruneisen_parameter": 0.77, "slope_cm-1_per_GPa": 2.6, "kinetic_energy_and_motion": "O 97%"}, {"frequency_cm-1": 287, "symmetry": "A1g", "allowed_in": "Raman", "gruneisen_parameter": 0.58, "slope_cm-1_per_GPa": 2.3, "kinetic_energy_and_motion": "O 94%"}, {"frequency_cm-1": 294, "symmetry": "Eu", "allowed_in": "infrared", "gruneisen_parameter": 0.62, "slope_cm-1_per_GPa": 2.5, "kinetic_energy_and_motion": "O 84%"}, {"frequency_cm-1": 295, "symmetry": "Eg", "allowed_in": "Raman", "gruneisen_parameter": 0.71, "slope_cm-1_per_GPa": 2.9, "kinetic_energy_and_motion": "Ti 80%, Sn 18%"}, {"frequency_cm-1": 343, "symmetry": "B1g", "allowed_in": "Raman", "gruneisen_parameter": 0.2, "slope_cm-1_per_GPa": 1.0, "kinetic_energy_and_motion": "O 100%"}, {"frequency_cm-1": 345, "symmetry": "B2g", "allowed_in": "Raman", "gruneisen_parameter": 0.77, "slope_cm-1_per_GPa": 3.6, "kinetic_energy_and_motion": "O 93%"}, {"frequency_cm-1": 352, "symmetry": "Eu", "allowed_in": "infrared", "gruneisen_parameter": 0.57, "slope_cm-1_per_GPa": 2.7, "kinetic_energy_and_motion": "O 88%"}, {"frequency_cm-1": 368, "symmetry": "Eg", "allowed_in": "Raman", "gruneisen_parameter": 1.14, "slope_cm-1_per_GPa": 5.7, "kinetic_energy_and_motion": "O 98%; stretches Ti–O"}, {"frequency_cm-1": 378, "symmetry": "A2g", "allowed_in": "neither Raman nor infrared", "gruneisen_parameter": 0.48, "slope_cm-1_per_GPa": 2.5, "kinetic_energy_and_motion": "O 97%"}, {"frequency_cm-1": 385, "symmetry": "Eg", "allowed_in": "Raman", "gruneisen_parameter": 0.85, "slope_cm-1_per_GPa": 4.5, "kinetic_energy_and_motion": "O 97%; stretches Ti–O"}, {"frequency_cm-1": 405, "symmetry": "Eu", "allowed_in": "infrared", "gruneisen_parameter": 1.15, "slope_cm-1_per_GPa": 6.4, "kinetic_energy_and_motion": "Ti 59%, O 38%; stretches Ti–O"}, {"frequency_cm-1": 406, "symmetry": "Eg", "allowed_in": "Raman", "gruneisen_parameter": 1.48, "slope_cm-1_per_GPa": 8.2, "kinetic_energy_and_motion": "O 98%; stretches Ti–O"}, {"frequency_cm-1": 407, "symmetry": "A1u", "allowed_in": "neither Raman nor infrared", "gruneisen_parameter": 1.33, "slope_cm-1_per_GPa": 7.4, "kinetic_energy_and_motion": "O 99%; stretches Ti–O"}, {"frequency_cm-1": 417, "symmetry": "Eu", "allowed_in": "infrared", "gruneisen_parameter": 1.23, "slope_cm-1_per_GPa": 7.0, "kinetic_energy_and_motion": "O 96%; stretches Ti–O and Sn–O"}, {"frequency_cm-1": 424, "symmetry": "B2u", "allowed_in": "neither Raman nor infrared", "gruneisen_parameter": 1.47, "slope_cm-1_per_GPa": 8.5, "kinetic_energy_and_motion": "O 100%; stretches Ti–O"}, {"frequency_cm-1": 449, "symmetry": "B1g", "allowed_in": "Raman", "gruneisen_parameter": 0.63, "slope_cm-1_per_GPa": 3.9, "kinetic_energy_and_motion": "Ti 78%, O 20%"}, {"frequency_cm-1": 458, "symmetry": "Eu", "allowed_in": "infrared", "gruneisen_parameter": 0.7, "slope_cm-1_per_GPa": 4.4, "kinetic_energy_and_motion": "O 83%; stretches Sn–O"}, {"frequency_cm-1": 461, "symmetry": "A2g", "allowed_in": "neither Raman nor infrared", "gruneisen_parameter": 0.48, "slope_cm-1_per_GPa": 3.0, "kinetic_energy_and_motion": "Ti 53%, O 43%"}, {"frequency_cm-1": 467, "symmetry": "A2g", "allowed_in": "neither Raman nor infrared", "gruneisen_parameter": 1.1, "slope_cm-1_per_GPa": 7.0, "kinetic_energy_and_motion": "O 58%, Ti 41%; stretches Ti–O"}, {"frequency_cm-1": 474, "symmetry": "A1g", "allowed_in": "Raman", "gruneisen_parameter": 0.83, "slope_cm-1_per_GPa": 5.4, "kinetic_energy_and_motion": "O 99%; stretches Ti–O and Sn–O"}, {"frequency_cm-1": 508, "symmetry": "A2u", "allowed_in": "infrared", "gruneisen_parameter": 0.8, "slope_cm-1_per_GPa": 5.5, "kinetic_energy_and_motion": "O 96%; stretches Sn–O"}, {"frequency_cm-1": 510, "symmetry": "B1u", "allowed_in": "neither Raman nor infrared", "gruneisen_parameter": 0.76, "slope_cm-1_per_GPa": 5.3, "kinetic_energy_and_motion": "O 95%; stretches Sn–O"}, {"frequency_cm-1": 515, "symmetry": "B1g", "allowed_in": "Raman", "gruneisen_parameter": 1.04, "slope_cm-1_per_GPa": 7.3, "kinetic_energy_and_motion": "O 91%; stretches Ti–O and Sn–O"}, {"frequency_cm-1": 518, "symmetry": "Eg", "allowed_in": "Raman", "gruneisen_parameter": 0.76, "slope_cm-1_per_GPa": 5.4, "kinetic_energy_and_motion": "O 96%; stretches Sn–O"}, {"frequency_cm-1": 538, "symmetry": "B2g", "allowed_in": "Raman", "gruneisen_parameter": 0.92, "slope_cm-1_per_GPa": 6.8, "kinetic_energy_and_motion": "O 99%; stretches Ti–O and Sn–O"}, {"frequency_cm-1": 541, "symmetry": "Eu", "allowed_in": "infrared", "gruneisen_parameter": 0.89, "slope_cm-1_per_GPa": 6.6, "kinetic_energy_and_motion": "O 67%, Ti 33%; stretches Ti–O"}, {"frequency_cm-1": 587, "symmetry": "Eu", "allowed_in": "infrared", "gruneisen_parameter": 0.58, "slope_cm-1_per_GPa": 4.7, "kinetic_energy_and_motion": "O 95%; stretches Sn–O"}, {"frequency_cm-1": 601, "symmetry": "B1g", "allowed_in": "Raman", "gruneisen_parameter": 0.56, "slope_cm-1_per_GPa": 4.6, "kinetic_energy_and_motion": "O 86%; stretches Sn–O"}, {"frequency_cm-1": 621, "symmetry": "B2u", "allowed_in": "neither Raman nor infrared", "gruneisen_parameter": 0.56, "slope_cm-1_per_GPa": 4.8, "kinetic_energy_and_motion": "O 99%; stretches Ti–O"}, {"frequency_cm-1": 628, "symmetry": "A1u", "allowed_in": "neither Raman nor infrared", "gruneisen_parameter": 0.63, "slope_cm-1_per_GPa": 5.4, "kinetic_energy_and_motion": "O 100%; stretches Ti–O"}, {"frequency_cm-1": 631, "symmetry": "A2g", "allowed_in": "neither Raman nor infrared", "gruneisen_parameter": 0.63, "slope_cm-1_per_GPa": 5.4, "kinetic_energy_and_motion": "O 95%; stretches Sn–O"}, {"frequency_cm-1": 652, "symmetry": "A1g", "allowed_in": "Raman", "gruneisen_parameter": 0.69, "slope_cm-1_per_GPa": 6.2, "kinetic_energy_and_motion": "O 99%; stretches Ti–O and Sn–O"}, {"frequency_cm-1": 653, "symmetry": "B2g", "allowed_in": "Raman", "gruneisen_parameter": 0.58, "slope_cm-1_per_GPa": 5.1, "kinetic_energy_and_motion": "O 98%; stretches Ti–O and Sn–O"}], "bulk_modulus_GPa": 73, "percent_change_of_axes_for_1_percent_of_volume": {"a": 0.38, "c": 0.24}}, "structure": {"cell": {"a": 8.535, "c": 5.922}, "sites": [["Ti", "4d", 0, 0.5, 0.25], ["Sn", "8h", 0.148, 0.1633, 0], ["O", "8g", 0.3366, 0.8366, 0.25], ["O", "8h", 0.0979, 0.6191, 0]], "relaxed_in": "r²SCAN", "starting_structure": "a calculated one from the Materials Project"}, "ground_state": {"method": "r²SCAN", "program": "dft", "energy_above_hull_meV_per_atom": 23, "magnetic_order": "none"}, "notes_on_the_results": {"notes": ["The lines at 39 and 54 cm⁻¹ would turn imaginary within the range of volume, so their slopes hold only close to the relaxed crystal.", "In its harmonic spectrum, by frozen waves, a mode at Γ or on the zone's boundary is too soft, beside the calculation's noise, to be sure of its frequency or that it's real."]}, "run_times": {"this_property": ["r²SCAN relaxation in a fixed cell, 5 runs (28 atoms, 90 k-points): from 9 s (1 step) to 38 s (5 steps) on 16 vCPUs (AMD EPYC), summing to 1.9 min.", "r²SCAN DFPT Γ-point phonons with their ground state, 4 runs (28 atoms): from 98 s (54 k-points) to 12 min (192 k-points) on 16 vCPUs, summing to 24 min.", "Together these used 7.0 vCPU-hours."]}}